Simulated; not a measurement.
{"formula": "Mg3Cu2Zn2P4", "space_group": "P-3m1", "property": "surface energy and work function", "of": {"face": "(0 0 0 1)", "termination": "Zn, with P at 0.79 Å beneath it as cut"}, "method": {"name": "r²SCAN on a slab", "program": "dft", "known_error": "In our r²SCAN tests, work functions were 0.2 eV too low on average and up to 0.7 (37 faces of 16 crystals), and five elements' mean surface energies within 21% of measurement; compounds' are untested."}, "notes": ["The surface stress is rough: in our test on one face of a metal, it went from 0.8 to 1.9 N/m with the mesh and the thickness.", "The cut breaks 22.6 Zn–Zn (2.85 Å) and 15.1 Zn–P (2.53 Å) bonds per nm², for the two new faces together.", "The slab is bare and stoichiometric. A learned potential (PET-OMat) chose its cut and starting positions, from which r²SCAN relaxed it. A reconstruction may have been missed, and no other thickness was tried."], "caution": "The crystal's structure or ground state is in some doubt; see the notes after the results.", "structure": {"cell": {"a": 3.911, "c": 13.509}, "sites": [["Mg", "1a", 0, 0, 0], ["Mg", "2c", 0, 0, 0.2588], ["Cu", "2d", "1/3", "2/3", 0.1335], ["Zn", "2d", "1/3", "2/3", 0.5643], ["P", "2d", "1/3", "2/3", 0.3769], ["P", "2d", "1/3", "2/3", 0.8705]], "relaxed_in": "r²SCAN", "starting_structure": "a calculated one from the Open Quantum Materials Database", "slab": {"atoms": 11, "thickness_A": 13.5, "surface_cell": {"a": 3.91, "b": 3.91, "gamma": 120.0}}}, "values": {"surface_energy_J_per_m2": 0.57, "work_function_eV": 3.34, "tensile_surface_stress_averaged_over_directions_N_per_m": 0.1, "outer_atoms_move_out_from_slab_middle_A": {"Zn": -0.27}}, "ground_state": {"method": "r²SCAN", "program": "dft", "energy_above_hull_meV_per_atom": 27, "magnetic_order": "none"}, "notes_on_the_results": {"notes": ["The slab has a gap of 0.11 eV, at whose middle the Fermi level is taken.", "The remaining notes are on the crystal's structure and ground state.", "The ground state's bands, in r²SCAN, touch or overlap only slightly, and that functional can close a real gap."]}, "run_times": {"this_property": ["The learned potential PET-OMat, first guess at the structure, which DFT may not use (11 atoms): 8 s on 4 vCPUs (Intel Xeon).", "The learned potential PET-OMat, screening and relaxations of candidate slabs, 3 runs (at most 112 atoms): from 2.4 min (1 face) to 7.6 min (14 faces) on 16 vCPUs (Intel Xeon), summing to 13 min.", "r²SCAN relaxation in a fixed cell, 3 runs (cell with vacuum): from 7 s (11 atoms, 100 k-points, 4 steps) to 91 s (88 atoms, 15 k-points, 5 steps) on 16 vCPUs (AMD EPYC), summing to 3.0 min.", "r²SCAN single point (11 atoms, 196 k-points, cell with vacuum): 16 s on 4 vCPUs (AMD EPYC).", "r²SCAN single point, 5 runs: from 10 s (11 atoms, 980 k-points) to 1.9 min (88 atoms, 28 k-points, cell with vacuum) on 16 vCPUs (AMD EPYC), summing to 4.5 min.", "r²SCAN single point with band energies (11 atoms, 196 k-points, bands at 16 k-points, cell with vacuum): 18 s on 4 vCPUs (AMD EPYC).", "r²SCAN single point with band energies (88 atoms, 28 k-points, bands at 14 k-points, cell with vacuum): 2.1 min on 16 vCPUs (AMD EPYC).", "Together these used 6.0 vCPU-hours.", "These runs were for 3 cuts of its faces together."]}}